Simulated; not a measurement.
{"formula": "Mn3OF5", "space_group": "P-1", "property": "a calculation that gave no result", "of": {"calculation": "magnetocrystalline anisotropy", "settings": {"functional": "r2SCAN", "self-consistent": false}}, "method": {"name": "magnetocrystalline anisotropy, for the crystal as relaxed in r²SCAN+U (U = 1.7 eV on Mn)", "program": "dft"}, "notes": ["The remaining notes are on the crystal's structure and ground state.", "In our tests on five chlorides and bromides, the gap in r²SCAN with a U was up to 1.5 eV too narrow. We have tested no fluoride, whose gap may be several eV too narrow.", "r²SCAN+U can choose the wrong magnetic order, or give one to a crystal that really has none."], "caution": "The crystal's structure or ground state is in some doubt; see the notes after the results.", "structure": {"cell": {"a": 4.797, "b": 5.658, "c": 8.112, "alpha": 87.64, "beta": 89.32, "gamma": 86.64}, "sites": [["Mn", "1a", 0, 0, 0], ["Mn", "1e", 0.5, 0.5, 0], ["Mn", "2i", 0.0004, 0.3363, 0.6637], ["Mn", "2i", 0.4625, 0.8522, 0.6908], ["O", "2i", 0.2871, 0.781, 0.9196], ["F", "2i", 0.1775, 0.9768, 0.2306], ["F", "2i", 0.1898, 0.6418, 0.5697], ["F", "2i", 0.2144, 0.2786, 0.8941], ["F", "2i", 0.315, 0.4696, 0.221], ["F", "2i", 0.3199, 0.1494, 0.549]], "relaxed_in": "r²SCAN+U (U = 1.7 eV on Mn)", "starting_structure": "a calculated one from the Materials Project"}, "ground_state": {"method": "r²SCAN+U", "program": "dft", "energy_above_hull_meV_per_atom": 42, "magnetic_order": "ferrimagnetic"}, "notes_on_the_results": {"notes": ["The anisotropy is not settled, since the spins' response to spin–orbit coupling comes out unstable. An unstable response may be the method's fault, or the calculated collinear order may be no minimum.", "The remaining notes are on the crystal's structure and ground state.", "Another structure of this formula, one from the Materials Project in space group C2/m, lies 21 meV per atom below the crystal."]}, "run_times": {"this_calculation": ["r²SCAN single point with force-theorem magnetic anisotropy, stopped by an error, 3 runs (18 atoms, 72 k-points, spin-polarised): 79 s to 1.7 min each on 16 vCPUs (Intel Xeon), summing to 4.7 min."]}}